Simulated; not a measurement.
{"formula": "CaNiBN", "space_group": "P4/nmm", "property": "Bader charges", "method": {"name": "r²SCAN, with Bader's analysis of the density", "program": "our DFT code", "known_error": "In our tests on over 100 crystals, our DFT code's and VASP's mean charges of an element differed by 0.01 e in the median, and by about 0.3 e at most, in perchlorates, where our DFT code's match a calculation with all the electrons."}, "notes": ["A Bader charge is not an oxidation state: in a salt it's usually smaller, and in an alloy it also counts how the atoms share the space.", "Our own script averages the atoms' charges, and gives any maximum of the density on a bond between two like atoms of a non-metal or metalloid to those atoms.", "Electrons between the atoms, as in an electride, count as an atom's unless the density has a maximum there."], "caution": "The crystal's structure or ground state is in some doubt; see the notes after the results.", "values": {"mean_charges_e": {"Ca": 1.48, "Ni": -0.13, "B": 0.73, "N": -2.08}, "mean_basin_volumes_Å3": {"Ca": 11.6, "Ni": 12.5, "B": 6.2, "N": 16.3}}, "structure": {"origin_choice": 2, "cell": {"a": 3.505, "c": 7.589}, "sites": [["Ca", "2c", 0.25, 0.25, 0.3416], ["Ni", "2a", 0.75, 0.25, 0], ["B", "2c", 0.25, 0.25, 0.8473], ["N", "2c", 0.25, 0.25, 0.6644]], "relaxed_in": "r²SCAN", "starting_structure": "a calculated one from the Materials Project"}, "ground_state": {"method": "r²SCAN", "program": "our DFT code", "energy_above_hull_meV_per_atom": 0, "magnetic_order": "none"}, "notes_on_the_results": {"notes": ["The remaining notes are on the crystal's structure and ground state.", "The ground state's bands, in r²SCAN, touch or overlap only slightly, and that functional can close a real gap."]}, "run_times": {"this_property": ["Our DFT code, r²SCAN single point with Bader charges (8 atoms, 968 k-points): 16 s on 4 vCPUs (AMD EPYC)."]}}